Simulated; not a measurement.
{"series": "Adatoms on monolayer MoTe₂", "what_changes": "the adatom", "about": "These values are gathered from the members' own records, and the series may have further members that aren't given here. A pair of members is compared in the methods that have both. The methods disagree on it if two put it in opposite orders, each by more than any stated margin, and it's otherwise too close to tell if one is within that margin. Signs are counted likewise. A percentage is null where the mean size is within the margin. Agreement between methods doesn't show that they're right.", "quantities": [{"quantity": "barrier for hopping, in the easiest direction, in eV", "methods_and_checks": ["Plane-wave PAW in the DFT code. Sites and paths were searched on a learned potential that was corrected to each member's first method, and were converged in every semilocal one, while any hybrid's values are single points. A barrier for hopping is the highest saddle on the lowest route that was found from the adatom's lowest site to a copy of it, less that site's energy. On flat faces, mostly of metals, r²SCAN+rVV10's barriers have a median error of 26% against 87 measurements, which misses our mark of 20%. Only 9 of them weren't on metals."], "members": [{"member": "H", "note": "Its own record lists a doubt.", "r²SCAN+rVV10": 1.051, "rev-vdW-DF2": 1.122, "PBEsol": 1.141, "HSE06": 0.951}, {"member": "O", "r²SCAN+rVV10": 0.954, "rev-vdW-DF2": 0.846, "PBEsol": 0.801, "HSE06": 1.05}, {"member": "F", "note": "Its own record lists a doubt.", "r²SCAN+rVV10": 0.199, "rev-vdW-DF2": 0.12, "PBEsol": 0.145, "HSE06": 0.329}, {"member": "Na", "note": "Its own record lists a doubt.", "r²SCAN+rVV10": 0.051, "rev-vdW-DF2": 0.066, "PBEsol": 0.079, "HSE06": 0.05}, {"member": "Mg", "r²SCAN+rVV10": 0.075, "rev-vdW-DF2": 0.046, "PBEsol": 0.093, "HSE06": 0.041}, {"member": "Al", "note": "Its own record lists a doubt.", "r²SCAN+rVV10": 0.258, "rev-vdW-DF2": 0.172, "PBEsol": 0.247, "HSE06": 0.274}, {"member": "Si", "note": "Its own record lists a doubt.", "r²SCAN+rVV10": 0.119, "PBEsol": 0.109, "HSE06": 0.091}, {"member": "P", "r²SCAN+rVV10": 0.295, "rev-vdW-DF2": 0.177, "PBEsol": 0.056, "HSE06": 0.267}, {"member": "S", "note": "Its own record lists a doubt.", "rev-vdW-DF2": 1.07, "PBEsol": 1.046}, {"member": "Cl", "r²SCAN+rVV10": 0.118, "rev-vdW-DF2": 0.025, "PBEsol": 0.047, "HSE06": 0.209}, {"member": "Ti", "note": "Its own record lists a doubt.", "r²SCAN+rVV10": 0.381, "HSE06": 0.414}, {"member": "V", "note": "Its own record lists a doubt.", "r²SCAN+rVV10": 0.509, "HSE06": 0.297}, {"member": "Cr", "note": "Its own record lists a doubt.", "r²SCAN+rVV10": 0.23, "HSE06": 0.18}, {"member": "Mn", "note": "Its own record lists a doubt.", "r²SCAN+rVV10": 0.247, "HSE06": 0.286}, {"member": "Fe", "note": "Its own record lists a doubt.", "r²SCAN+rVV10": 0.6, "rev-vdW-DF2": 0.836, "PBEsol": 1.072, "HSE06": 0.013}, {"member": "Co", "note": "Its own record lists a doubt, and the adatom is only metastable on the surface. A rearranged structure has an adsorption energy of -3.44 eV in r²SCAN+rVV10.", "r²SCAN+rVV10": 0.667, "PBEsol": 1.368, "HSE06": 0.102}, {"member": "Cu", "note": "Its own record lists a doubt.", "r²SCAN+rVV10": 0.386, "rev-vdW-DF2": 0.219, "PBEsol": 0.333, "HSE06": 0.287}, {"member": "Zn", "r²SCAN+rVV10": 0.037, "rev-vdW-DF2": 0.019, "PBEsol": 0.069, "HSE06": 0.019}, {"member": "Ga", "note": "Its own record lists a doubt.", "r²SCAN+rVV10": 0.253, "rev-vdW-DF2": 0.137, "PBEsol": 0.211, "HSE06": 0.385}, {"member": "Ge", "note": "Its own record lists a doubt.", "r²SCAN+rVV10": 0.135, "rev-vdW-DF2": 0.09, "PBEsol": 0.071, "HSE06": 0.109}, {"member": "Y", "note": "Its own record lists a doubt.", "r²SCAN+rVV10": 0.399, "HSE06": 0.214}, {"member": "Zr", "note": "Its own record lists a doubt.", "r²SCAN+rVV10": 0.435, "HSE06": 0.51}, {"member": "Nb", "note": "Its own record lists a doubt, and the adatom is only metastable on the surface. A rearranged structure has an adsorption energy of -4.15 eV in r²SCAN+rVV10.", "r²SCAN+rVV10": 0.524, "HSE06": 0.516}, {"member": "Mo", "note": "Its own record lists a doubt, and the adatom is only metastable on the surface. A rearranged structure has an adsorption energy of -3.24 eV in r²SCAN+rVV10.", "r²SCAN+rVV10": 0.184, "rev-vdW-DF2": 0.274, "PBEsol": 0.466, "HSE06": 0.159}, {"member": "Ru", "note": "Its own record lists a doubt, and the adatom is only metastable on the surface. A rearranged structure has an adsorption energy of -4.13 eV in r²SCAN+rVV10.", "r²SCAN+rVV10": 0.887, "rev-vdW-DF2": 0.943, "PBEsol": 1.047, "HSE06": 0.799}, {"member": "Rh", "r²SCAN+rVV10": 0.93, "rev-vdW-DF2": 0.881, "PBEsol": 1.004, "HSE06": 0.713}, {"member": "Pd", "r²SCAN+rVV10": 0.509, "rev-vdW-DF2": 0.423, "PBEsol": 0.525, "HSE06": 0.396}, {"member": "In", "note": "Its own record lists a doubt.", "r²SCAN+rVV10": 0.149, "rev-vdW-DF2": 0.086, "PBEsol": 0.12, "HSE06": 0.144}, {"member": "Sn", "note": "Its own record lists a doubt.", "r²SCAN+rVV10": 0.141, "rev-vdW-DF2": 0.101, "PBEsol": 0.03, "HSE06": 0.105}, {"member": "Sb", "note": "Its own record lists a doubt.", "PBEsol": 0.179}, {"member": "Hf", "note": "Its own record lists a doubt, and the adatom is only metastable on the surface. A rearranged structure has an adsorption energy of -4.61 eV in r²SCAN+rVV10.", "r²SCAN+rVV10": 0.597, "rev-vdW-DF2": 0.648}, {"member": "Os", "note": "Its own record lists a doubt, and the adatom is only metastable on the surface. A rearranged structure has an adsorption energy of -5.21 eV in r²SCAN+rVV10.", "r²SCAN+rVV10": 1.444, "rev-vdW-DF2": 1.393, "PBEsol": 1.528, "HSE06": 1.347}, {"member": "Ir", "r²SCAN+rVV10": 1.16, "rev-vdW-DF2": 1.09, "PBEsol": 1.163, "HSE06": 1.141}, {"member": "Pt", "r²SCAN+rVV10": 0.734, "rev-vdW-DF2": 0.6, "PBEsol": 0.709, "HSE06": 0.661}, {"member": "Au", "r²SCAN+rVV10": 0.152, "rev-vdW-DF2": 0.145, "PBEsol": 0.153, "HSE06": 0.14}, {"member": "Pb", "r²SCAN+rVV10": 0.124, "rev-vdW-DF2": 0.089, "HSE06": 0.093}, {"member": "Bi", "note": "Its own record lists a doubt.", "r²SCAN+rVV10": 0.043, "rev-vdW-DF2": 0.068, "PBEsol": 0.102, "HSE06": 0.027}]}, {"quantity": "adsorption energy, in eV", "methods_and_checks": ["Plane-wave PAW in the DFT code. Sites and paths were searched on a learned potential that was corrected to each member's first method, and were converged in every semilocal one, while any hybrid's values are single points. An adsorption energy is from the clean slab and the free atom, and is negative where the atom binds. Against 26 measured adsorption energies of metal atoms, nearly all on metals, r²SCAN+rVV10's median error is 26% (0.53 eV; always guessing the measured median gives 15%), and it binds too strongly in 21. That misses our mark of 10%."], "members": [{"member": "H", "note": "Its own record lists a doubt.", "r²SCAN+rVV10": -1.489, "rev-vdW-DF2": -1.622, "PBEsol": -1.641, "HSE06+D3(BJ)": -1.496}, {"member": "B", "note": "Its own record lists a doubt, and the adatom is only metastable on the surface. A rearranged structure has an adsorption energy of -4.83 eV in r²SCAN+rVV10.", "r²SCAN+rVV10": -2.856, "rev-vdW-DF2": -2.76, "PBEsol": -3.249, "HSE06+D3(BJ)": -2.982}, {"member": "C", "note": "Its own record lists a doubt, and the adatom is only metastable on the surface. A rearranged structure has an adsorption energy of -4.96 eV in r²SCAN+rVV10.", "r²SCAN+rVV10": -3.105, "rev-vdW-DF2": -3.376, "PBEsol": -3.788, "HSE06+D3(BJ)": -3.224}, {"member": "N", "note": "Its own record lists a doubt, and the adatom is only metastable on the surface. A rearranged structure has an adsorption energy of -2.89 eV in r²SCAN+rVV10.", "r²SCAN+rVV10": -2.783, "rev-vdW-DF2": -3.317, "PBEsol": -3.57, "HSE06+D3(BJ)": -2.701}, {"member": "O", "r²SCAN+rVV10": -2.74, "rev-vdW-DF2": -3.055, "PBEsol": -3.342, "HSE06+D3(BJ)": -2.522}, {"member": "F", "note": "Its own record lists a doubt.", "r²SCAN+rVV10": -2.233, "rev-vdW-DF2": -2.536, "PBEsol": -2.683, "HSE06+D3(BJ)": -2.004}, {"member": "Na", "note": "Its own record lists a doubt.", "r²SCAN+rVV10": -1.108, "rev-vdW-DF2": -0.855, "PBEsol": -0.905, "HSE06+D3(BJ)": -1.436}, {"member": "Mg", "r²SCAN+rVV10": -0.347, "rev-vdW-DF2": -0.295, "PBEsol": -0.389, "HSE06+D3(BJ)": -0.487}, {"member": "Al", "note": "Its own record lists a doubt.", "r²SCAN+rVV10": -1.44, "rev-vdW-DF2": -1.334, "PBEsol": -1.564, "HSE06+D3(BJ)": -1.829}, {"member": "Si", "note": "Its own record lists a doubt.", "r²SCAN+rVV10": -1.396, "rev-vdW-DF2": -1.37, "PBEsol": -1.64, "HSE06+D3(BJ)": -1.599}, {"member": "P", "r²SCAN+rVV10": -0.686, "rev-vdW-DF2": -0.817, "PBEsol": -0.952, "HSE06+D3(BJ)": -0.855}, {"member": "S", "note": "Its own record lists a doubt.", "r²SCAN+rVV10": -2.105, "rev-vdW-DF2": -2.173, "PBEsol": -2.384, "HSE06+D3(BJ)": -2.219}, {"member": "Cl", "r²SCAN+rVV10": -1.389, "rev-vdW-DF2": -1.491, "PBEsol": -1.569, "HSE06+D3(BJ)": -1.38}, {"member": "Ti", "note": "Its own record lists a doubt.", "r²SCAN+rVV10": -1.816, "HSE06+D3(BJ)": -1.977}, {"member": "V", "note": "Its own record lists a doubt.", "r²SCAN+rVV10": -1.839, "HSE06+D3(BJ)": -1.781}, {"member": "Cr", "note": "Its own record lists a doubt.", "r²SCAN+rVV10": -1.127, "HSE06+D3(BJ)": -1.291}, {"member": "Mn", "note": "Its own record lists a doubt.", "r²SCAN+rVV10": -0.873, "HSE06+D3(BJ)": -0.941}, {"member": "Fe", "note": "Its own record lists a doubt.", "r²SCAN+rVV10": -1.649, "rev-vdW-DF2": -1.835, "HSE06+D3(BJ)": -0.944}, {"member": "Co", "note": "Its own record lists a doubt, and the adatom is only metastable on the surface. A rearranged structure has an adsorption energy of -3.44 eV in r²SCAN+rVV10.", "r²SCAN+rVV10": -2.013, "rev-vdW-DF2": -2.351, "PBEsol": -2.959, "HSE06+D3(BJ)": -1.292}, {"member": "Ni", "note": "Its own record lists a doubt, and the adatom is only metastable on the surface. A rearranged structure has an adsorption energy of -3.94 eV in r²SCAN+rVV10.", "r²SCAN+rVV10": -2.93, "rev-vdW-DF2": -3.098, "PBEsol": -3.671, "HSE06+D3(BJ)": -2.29}, {"member": "Cu", "note": "Its own record lists a doubt.", "r²SCAN+rVV10": -1.753, "rev-vdW-DF2": -1.355, "PBEsol": -1.747, "HSE06+D3(BJ)": -1.614}, {"member": "Zn", "r²SCAN+rVV10": -0.21, "rev-vdW-DF2": -0.159, "PBEsol": -0.208, "HSE06+D3(BJ)": -0.475}, {"member": "Ga", "note": "Its own record lists a doubt.", "r²SCAN+rVV10": -1.372, "rev-vdW-DF2": -1.258, "PBEsol": -1.462, "HSE06+D3(BJ)": -1.742}, {"member": "Ge", "note": "Its own record lists a doubt.", "r²SCAN+rVV10": -1.326, "rev-vdW-DF2": -1.287, "PBEsol": -1.47, "HSE06+D3(BJ)": -1.485}, {"member": "Y", "note": "Its own record lists a doubt.", "r²SCAN+rVV10": -2.015, "HSE06+D3(BJ)": -2.117}, {"member": "Zr", "note": "Its own record lists a doubt.", "r²SCAN+rVV10": -2.239, "HSE06+D3(BJ)": -2.686}, {"member": "Nb", "note": "Its own record lists a doubt, and the adatom is only metastable on the surface. A rearranged structure has an adsorption energy of -4.15 eV in r²SCAN+rVV10.", "r²SCAN+rVV10": -2.151, "HSE06+D3(BJ)": -2.478}, {"member": "Mo", "note": "Its own record lists a doubt, and the adatom is only metastable on the surface. A rearranged structure has an adsorption energy of -3.24 eV in r²SCAN+rVV10.", "r²SCAN+rVV10": -1.039, "rev-vdW-DF2": -1.22, "PBEsol": -1.484, "HSE06+D3(BJ)": -1.404}, {"member": "Ru", "note": "Its own record lists a doubt, and the adatom is only metastable on the surface. A rearranged structure has an adsorption energy of -4.13 eV in r²SCAN+rVV10.", "r²SCAN+rVV10": -2.692, "rev-vdW-DF2": -3.014, "PBEsol": -3.571, "HSE06+D3(BJ)": -2.664}, {"member": "Rh", "r²SCAN+rVV10": -3.065, "rev-vdW-DF2": -3.372, "PBEsol": -3.927, "HSE06+D3(BJ)": -2.877}, {"member": "Pd", "r²SCAN+rVV10": -2.867, "rev-vdW-DF2": -2.521, "PBEsol": -2.951, "HSE06+D3(BJ)": -2.656}, {"member": "In", "note": "Its own record lists a doubt.", "r²SCAN+rVV10": -1.314, "rev-vdW-DF2": -1.183, "PBEsol": -1.286, "HSE06+D3(BJ)": -1.746}, {"member": "Sn", "note": "Its own record lists a doubt.", "r²SCAN+rVV10": -1.201, "rev-vdW-DF2": -1.176, "PBEsol": -1.275, "HSE06+D3(BJ)": -1.438}, {"member": "Sb", "note": "Its own record lists a doubt.", "r²SCAN+rVV10": -0.402, "rev-vdW-DF2": -0.574, "PBEsol": -0.617, "HSE06+D3(BJ)": -0.683}, {"member": "Hf", "note": "Its own record lists a doubt, and the adatom is only metastable on the surface. A rearranged structure has an adsorption energy of -4.61 eV in r²SCAN+rVV10.", "r²SCAN+rVV10": -2.144, "rev-vdW-DF2": -1.985, "HSE06+D3(BJ)": -2.219}, {"member": "Ta", "note": "Its own record lists a doubt, and the adatom is only metastable on the surface. A rearranged structure has an adsorption energy of -5.51 eV in r²SCAN+rVV10.", "r²SCAN+rVV10": -2.439, "HSE06+D3(BJ)": -2.532}, {"member": "W", "note": "Its own record lists a doubt, and the adatom is only metastable on the surface. A rearranged structure has an adsorption energy of -4.99 eV in r²SCAN+rVV10.", "r²SCAN+rVV10": -1.641, "HSE06+D3(BJ)": -1.903}, {"member": "Re", "note": "Its own record lists a doubt, and the adatom is only metastable on the surface. A rearranged structure has an adsorption energy of -4.79 eV in r²SCAN+rVV10.", "r²SCAN+rVV10": -1.46, "rev-vdW-DF2": -1.496, "PBEsol": -2.061, "HSE06+D3(BJ)": -1.497}, {"member": "Os", "note": "Its own record lists a doubt, and the adatom is only metastable on the surface. A rearranged structure has an adsorption energy of -5.21 eV in r²SCAN+rVV10.", "r²SCAN+rVV10": -2.854, "rev-vdW-DF2": -3.016, "PBEsol": -3.653, "HSE06+D3(BJ)": -2.884}, {"member": "Ir", "r²SCAN+rVV10": -3.437, "rev-vdW-DF2": -3.658, "PBEsol": -4.262, "HSE06+D3(BJ)": -3.416}, {"member": "Pt", "r²SCAN+rVV10": -3.614, "rev-vdW-DF2": -3.51, "PBEsol": -3.998, "HSE06+D3(BJ)": -3.626}, {"member": "Au", "r²SCAN+rVV10": -1.392, "rev-vdW-DF2": -1.271, "PBEsol": -1.488, "HSE06+D3(BJ)": -1.381}, {"member": "Pb", "r²SCAN+rVV10": -1.13, "rev-vdW-DF2": -1.142, "PBEsol": -1.2, "HSE06+D3(BJ)": -1.402}, {"member": "Bi", "note": "Its own record lists a doubt.", "r²SCAN+rVV10": -0.373, "rev-vdW-DF2": -0.463, "PBEsol": -0.46, "HSE06+D3(BJ)": -0.67}]}]}